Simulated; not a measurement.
{"property": "hyperfine couplings of a paramagnetic defect, as ESR and ENDOR would see them", "host": "rutile GeO₂", "formula": "GeO2", "defect": "vanadium (V, which isn't a vacancy) on a site of Ge", "symbol": "V_Ge", "charge": -1, "spin_S": "1", "method": "Every coupling is calculated by DFT, and not measured, in the plane-wave PAW program VASP 6.6.1 (a patched build), with the tensors as in Szász, Hornos, Marsman and Gali (Phys. Rev. B 88, 075202). Each is under its method's name: the screened hybrid HSE06; DD-PBE0, an unscreened hybrid with a share of 1/ε∞ = 0.249 of exact exchange (with ε∞ from r²SCAN in our DFT code); the meta-GGA r²SCAN; or the GGA PBEsol. With less exact exchange a trapped carrier tends to spread further. The cell has 144 sites, on r²SCAN's lattice from our DFT code, with one mean-value k-point, a cutoff of 400 eV and the PAW files Ge_d_GW, O and V_pv. The starting structure and the spin came from an earlier search over sites, shapes and spins, in r²SCAN and HSE06 in our DFT code. HSE06 relaxed it at that spin, aiming at forces under 0.05 eV/Å. Each method was then made self-consistent at that one structure and spin, from HSE06's orbitals. To show the one k-point's error, which is probably smaller in the hybrids, PBEsol was also run on a 2×2×2 Monkhorst–Pack mesh. The contact term includes VASP's perturbative term for the core's polarisation at O and V, which VASP finds with a GGA's potential in every method. It leaves out the frozen core's polarisation at Ge. No zero-field splitting is given, since this method can't give one for spins on heavier atoms or on separate anions. The calculation is scalar-relativistic, with no spin–orbit coupling, and so has no g shift and no orbital term. It has no vibrations either. Nuclear spins, moments and abundances are from EasySpin's table, after Stone (IAEA INDC(NDS)-0658 and 0650). For V the quadrupole moment is from Stone's later table (INDC(NDS)-0833).", "lab_check": "For transition-metal guests' own nuclei, the method missed its check against 28 measured couplings: HSE06's median error in a coupling's size was 39%, with 8 within 30%. DD-PBE0's was 39%, r²SCAN's 51% and PBEsol's 48%. Even the 16 d³ and d⁵ ions of V to Fe, which have little orbital moment, were all too small in size in HSE06, by 30 to 57%. The 5 d⁷ and d⁸ ions of Co, Ni and Cu, whose orbital term is left out, were all too large, by 15 to 216%. For nuclei other than transition-metal guests' own, the method passed its check against 73 measured couplings of 45 centres: HSE06's median error in a coupling's size was 7%, with 65 within 30%. DD-PBE0's was 7%, r²SCAN's 10% and PBEsol's 19%. HSE06's median error in 16 measured quadrupole couplings' sizes was 8%, and 58 of 71 centres had the point group of their source's model. Signs weren't checked, and many of the measured values were read from abstracts or from others' tables. Another 8 measured centres have no finished calculation.", "known_error": "In tests in HSE06 on a few centres, the largest coupling of the atom with the most spin changed by up to 7% in a cell twice as large (5 centres, in SiC, AlN, Si₃N₄ and HfO₂), by up to 3% with a higher cutoff and finer grids (9 centres), and by under 1% when relaxed further (10). In the first two of those tests, weaker couplings changed by up to 11% and 6%. All of those were at the Γ point. For five more centres in smaller cells of InGaZnO₄, In₂O₃ and ZnO, three of them at a mean-value point, the higher cutoff and finer grids changed none by over 4%. In narrower gaps the spin reaches further, and the errors are larger: for Se⁺ in Si, in PBEsol, 512 sites on a mesh changed the nearest Si's coupling by about 20%, and a weaker one by over a factor of two. Each PAW file was tested on a few small radicals or free ions, against all-electron X2C in PySCF in the same functional, with the coupling's operator by our own code. Each isotope below has VASP's error in a for the worst test with s-like spin, and for the worst with pure p or d spin, whose a comes from polarisation alone, where there was such a test. Those errors are percentages of the all-electron HSE06 value, and a positive one lies on the side away from zero. With p or d spin, much of r²SCAN's and PBEsol's difference from HSE06 in a is this error in the core's treatment, so b and the atoms' spins compare the functionals more fairly. The field gradients weren't tested in that way. Quadrupole couplings of B, Zn, Ga, Ge and In may be somewhat off. Searching 47 defects again, with three times the random moves, found a state that was over 0.1 eV lower at 5 of their 154 stable charges (3%), all in oxides.", "definitions": "Couplings are for H = S·A·I, with the state's whole spin S, and include the sign of the isotope's magnetic moment. The isotropic part a is the contact term. The axial part b is half of the dipolar principal value of largest size, so an axial tensor has a + 2b along its axis and a − b across it. At g = 2, 28.0 MHz splits a line by 1 mT. Vzz is the electric field gradient's principal value of largest size, and η is |Vxx − Vyy|/|Vzz|. In the methods other than HSE06, b and Vzz are from the principal values whose axes lie nearest to HSE06's. An atom's spin is the net spin, in electrons, of all the space that is nearer to it than to any other atom, so a vacancy's is shared among its neighbours. The parts by angular momentum are those within its PAW sphere, which misses much of a diffuse orbital and can take in some of a neighbour's. Places are in Å from the defect's middle. They and the axes are in the Cartesian frame of the primitive cell below. A small v is a vacancy.", "notes": ["In PBEsol on the mesh a level is partly filled, or a filled one lies above an empty one, so there the state isn't a gapped ground state at this spin.", "Spin lies in the d shell of V. Except in high-spin d⁵ and octahedral d³, the missing orbital term can change its couplings by up to a factor of three, or even their sign."], "structure_in_HSE06": {"in_words": "One V lies on a 6-fold site of Ge, with 6 O at 1.97 Å.", "atoms_as_element_x_y_z_spin": ["V 0.00 0.00 0.00 1.82", "O 1.39 -1.39 0.00 0.00", "O -1.39 1.39 0.00 0.00", "O -0.88 -0.88 1.52 0.03", "O 0.88 0.88 -1.52 0.03", "O 0.88 0.88 1.52 0.03", "O -0.88 -0.88 -1.52 0.03"]}, "spin_on_all_atoms_by_element": {"HSE06": {"Ge": 0.04, "O": 0.14, "V": 1.82}, "DD-PBE0": {"Ge": 0.04, "O": 0.14, "V": 1.82}, "r²SCAN": {"Ge": 0.05, "O": 0.16, "V": 1.79}, "PBEsol": {"Ge": 0.08, "O": 0.2, "V": 1.72}, "PBEsol on the mesh": {"Ge": 0.11, "O": 0.22, "V": 1.67}}, "isotopes": {"⁵¹V": {"I": "7/2", "γ/2π_MHz/T": 11.213, "Q_barn": -0.052, "natural_abundance_percent": 99.75, "tests_on_radicals": {"with pure d spin": {"all_electron_a_in_HSE06_MHz": -278, "VASP's_error_percent": {"HSE06": 1, "PBEsol": 5}}}}, "⁷³Ge": {"I": "9/2", "γ/2π_MHz/T": -1.49, "Q_barn": -0.19, "natural_abundance_percent": 7.73, "tests_on_radicals": {"with s-like spin": {"all_electron_a_in_HSE06_MHz": -209, "VASP's_error_percent": {"HSE06": -3, "r²SCAN": -4, "PBEsol": 0}}, "with pure p spin": {"all_electron_a_in_HSE06_MHz": -60.2, "VASP's_error_percent": {"HSE06": -12, "r²SCAN": -18, "PBEsol": 1}}, "VASP's_error_in_b_in_HSE06_percent": -1}}, "¹⁷O": {"I": "5/2", "γ/2π_MHz/T": -5.774, "Q_barn": -0.0256, "natural_abundance_percent": 0.038, "tests_on_radicals": {"with s-like spin": {"all_electron_a_in_HSE06_MHz": -275, "VASP's_error_percent": {"HSE06": 3, "r²SCAN": 15, "PBEsol": 6}}, "with pure p spin": {"all_electron_a_in_HSE06_MHz": -58.8, "VASP's_error_percent": {"HSE06": 5, "r²SCAN": 69, "PBEsol": 19}}, "VASP's_error_in_b_in_HSE06_percent": 2}}}, "about_the_shells": "No symmetry was imposed on the runs. The approximate point group has those of the crystal's operations that keep the nearby atoms within 0.07 Å (0.2 Å in a flexible network, if its bonds match), and the main spins and their couplings within 15%, in HSE06 or on a mesh if one was run. Spins and tensors are averaged over it, since the supercell and its k-point often have less symmetry than the defect. Where they split like nuclei by more than that, the group found is too low. A shell is the nuclei of one element that lie about as far from the defect's middle and whose principal values match within about 5% of the largest, by symmetry or by chance. Its values are their mean, and its place, neighbours and axis are those of one of them. Only the defect's own atoms, those with the most spin and the most strongly coupled are given, and none that lies nearly as close to the defect's image in the next cell. The values are for one frozen structure, whose spin can be gathered on fewer atoms than ESR finds. A real centre that hops or tunnels between like distortions shows their average, and one on another of the host's sites may differ.", "approximate_point_group": "D2h", "shells": [{"nucleus": "⁵¹V", "count": 1, "role": "the defect's own and the one with the most spin in HSE06", "place_Å": "0.00 0.00 0.00", "neighbours": "6 O at 1.97 Å", "spin_on_each_atom": {"HSE06": 1.821, "DD-PBE0": 1.819, "r²SCAN": 1.792, "PBEsol": 1.721, "PBEsol on the mesh": 1.673}, "spin_in_its_sphere_in_HSE06": {"s": 0.011, "p": 0.015, "d": 1.808}, "isotropic_a_MHz": {"HSE06": -123, "DD-PBE0": -124, "PBEsol": -104, "PBEsol on the mesh": -98.8}, "core's_part_of_a_in_HSE06_MHz": -236, "axial_b_MHz": {"HSE06": 35.4, "DD-PBE0": 35.5, "r²SCAN": 32.9, "PBEsol": 34.4, "PBEsol on the mesh": 33.4}, "principal_values_in_HSE06_MHz": [-167, -149, -51.8], "axis_of_b_in_HSE06": "0.00 0.00 1.00", "quadrupole_coupling_eQVzz/h_MHz": {"HSE06": 12.2, "DD-PBE0": 12.2, "r²SCAN": 11.4, "PBEsol": 11.4, "PBEsol on the mesh": 11.0}, "η_in_HSE06": 0.09}, {"nucleus": "⁷³Ge", "count": 2, "place_Å": "0.00 0.00 2.87", "from_the_nearest_atom_with_the_most_spin_Å": 2.87, "neighbours": "6 O at 1.84 to 1.93 Å", "spin_on_each_atom": {"HSE06": 0.007, "DD-PBE0": 0.007, "r²SCAN": 0.01, "PBEsol": 0.012, "PBEsol on the mesh": 0.012}, "spin_in_its_sphere_in_HSE06": {"s": 0.007, "p": 0.002}, "isotropic_a_MHz": {"HSE06": -13.1, "DD-PBE0": -13.2, "r²SCAN": -17.7, "PBEsol": -22.1, "PBEsol on the mesh": -22.9}, "axial_b_MHz": {"HSE06": -0.17, "DD-PBE0": -0.17, "r²SCAN": -0.14, "PBEsol": -0.14, "PBEsol on the mesh": -0.15}, "principal_values_in_HSE06_MHz": [-13.5, -13.0, -13.0], "axis_of_b_in_HSE06": "0.00 0.00 1.00", "quadrupole_coupling_eQVzz/h_MHz": {"HSE06": -25.3, "DD-PBE0": -25.3, "r²SCAN": -23.5, "PBEsol": -22.1, "PBEsol on the mesh": -22.2}, "η_in_HSE06": 0.36}, {"nucleus": "¹⁷O", "count": 2, "place_Å": "-1.39 1.39 0.00", "from_the_nearest_atom_with_the_most_spin_Å": 1.97, "neighbours": "2 Ge at 1.84 Å and 1 V at 1.97 Å", "spin_on_each_atom": {"HSE06": 0.005, "DD-PBE0": 0.005, "r²SCAN": 0.003, "PBEsol": 0.004, "PBEsol on the mesh": 0.002}, "spin_in_its_sphere_in_HSE06": {"s": -0.001, "p": -0.013}, "isotropic_a_MHz": {"HSE06": 4.6, "DD-PBE0": 4.52, "r²SCAN": 3.44, "PBEsol": 4.72, "PBEsol on the mesh": 3.69}, "core's_part_of_a_in_HSE06_MHz": -1.04, "axial_b_MHz": {"HSE06": 0.79, "DD-PBE0": 0.79, "r²SCAN": 0.91, "PBEsol": 0.88, "PBEsol on the mesh": 0.91}, "principal_values_in_HSE06_MHz": [6.18, 3.96, 3.67], "axis_of_b_in_HSE06": "0.71 0.71 0.00", "quadrupole_coupling_eQVzz/h_MHz": {"HSE06": 6.27, "DD-PBE0": 6.26, "r²SCAN": 6.01, "PBEsol": 5.93, "PBEsol on the mesh": 5.87}, "η_in_HSE06": 0.56}, {"nucleus": "¹⁷O", "count": 4, "place_Å": "-0.88 -0.88 1.52", "from_the_nearest_atom_with_the_most_spin_Å": 1.97, "neighbours": "2 Ge at 1.84 to 1.85 Å and 1 V at 1.97 Å", "spin_on_each_atom": {"HSE06": 0.026, "DD-PBE0": 0.026, "r²SCAN": 0.028, "PBEsol": 0.03, "PBEsol on the mesh": 0.028}, "spin_in_its_sphere_in_HSE06": {"s": -0.001}, "isotropic_a_MHz": {"HSE06": 3.67, "DD-PBE0": 3.6, "r²SCAN": 1.33, "PBEsol": 3.89, "PBEsol on the mesh": 3.2}, "core's_part_of_a_in_HSE06_MHz": 0.17, "axial_b_MHz": {"HSE06": -0.96, "DD-PBE0": -0.96, "r²SCAN": -0.89, "PBEsol": -1.08, "PBEsol on the mesh": -0.91}, "principal_values_in_HSE06_MHz": [5.13, 4.14, 1.75], "axis_of_b_in_HSE06": "-0.71 0.71 0.00", "quadrupole_coupling_eQVzz/h_MHz": {"HSE06": -6.28, "DD-PBE0": -6.27, "r²SCAN": -6.08, "PBEsol": -5.92, "PBEsol on the mesh": -5.83}, "η_in_HSE06": 0.99}, {"nucleus": "⁷³Ge", "count": 4, "place_Å": "2.21 -2.21 1.43", "from_the_nearest_atom_with_the_most_spin_Å": 3.44, "neighbours": "6 O at 1.84 to 1.92 Å", "spin_on_each_atom": {"HSE06": 0.003, "DD-PBE0": 0.003, "r²SCAN": 0.004, "PBEsol": 0.005, "PBEsol on the mesh": 0.005}, "spin_in_its_sphere_in_HSE06": {"s": 0.002, "p": 0.002}, "isotropic_a_MHz": {"HSE06": -3.57, "DD-PBE0": -3.57, "r²SCAN": -5.91, "PBEsol": -9.0, "PBEsol on the mesh": -8.99}, "axial_b_MHz": {"HSE06": -0.16, "DD-PBE0": -0.16, "r²SCAN": -0.16, "PBEsol": -0.16, "PBEsol on the mesh": -0.15}, "principal_values_in_HSE06_MHz": [-3.89, -3.42, -3.41], "axis_of_b_in_HSE06": "0.58 -0.58 0.58", "quadrupole_coupling_eQVzz/h_MHz": {"HSE06": 24.5, "DD-PBE0": 24.5, "r²SCAN": 23.0, "PBEsol": 22.1, "PBEsol on the mesh": 21.7}, "η_in_HSE06": 0.7}, {"nucleus": "⁷³Ge", "count": 4, "place_Å": "2.19 2.19 1.45", "from_the_nearest_atom_with_the_most_spin_Å": 3.42, "neighbours": "6 O at 1.85 to 1.93 Å", "spin_on_each_atom": {"HSE06": 0.002, "DD-PBE0": 0.002, "r²SCAN": 0.003, "PBEsol": 0.005, "PBEsol on the mesh": 0.005}, "spin_in_its_sphere_in_HSE06": {"s": 0.002, "p": 0.001}, "isotropic_a_MHz": {"HSE06": -3.14, "DD-PBE0": -3.14, "r²SCAN": -4.77, "PBEsol": -7.7, "PBEsol on the mesh": -8.18}, "axial_b_MHz": {"HSE06": -0.12, "DD-PBE0": -0.12, "r²SCAN": -0.12, "PBEsol": -0.12, "PBEsol on the mesh": -0.12}, "principal_values_in_HSE06_MHz": [-3.38, -3.02, -3.01], "axis_of_b_in_HSE06": "0.68 0.68 0.27", "quadrupole_coupling_eQVzz/h_MHz": {"HSE06": 11.2, "DD-PBE0": 11.2, "r²SCAN": 10.4, "PBEsol": 10.4, "PBEsol on the mesh": 10.3}, "η_in_HSE06": 0.56}, {"nucleus": "¹⁷O", "count": 4, "place_Å": "-1.36 1.36 2.88", "from_the_nearest_atom_with_the_most_spin_Å": 3.46, "neighbours": "3 Ge at 1.86 to 1.93 Å", "spin_on_each_atom": {"HSE06": 0.002, "DD-PBE0": 0.002, "r²SCAN": 0.003, "PBEsol": 0.004, "PBEsol on the mesh": 0.004}, "spin_in_its_sphere_in_HSE06": {"p": 0.001}, "isotropic_a_MHz": {"HSE06": -1.83, "DD-PBE0": -1.83, "r²SCAN": -2.52, "PBEsol": -3.72, "PBEsol on the mesh": -4.35}, "core's_part_of_a_in_HSE06_MHz": 0.09, "axial_b_MHz": {"HSE06": -0.26, "DD-PBE0": -0.26, "r²SCAN": -0.25, "PBEsol": -0.25, "PBEsol on the mesh": -0.25}, "principal_values_in_HSE06_MHz": [-2.34, -1.74, -1.4], "axis_of_b_in_HSE06": "-0.50 0.50 0.71", "quadrupole_coupling_eQVzz/h_MHz": {"HSE06": 7.96, "DD-PBE0": 7.95, "r²SCAN": 7.78, "PBEsol": 7.74, "PBEsol on the mesh": 7.73}, "η_in_HSE06": 0.01}, {"nucleus": "¹⁷O", "count": 8, "place_Å": "3.56 -0.85 1.44", "from_the_nearest_atom_with_the_most_spin_Å": 3.94, "neighbours": "3 Ge at 1.87 to 1.92 Å", "spin_on_each_atom": {"HSE06": 0.001, "DD-PBE0": 0.001, "r²SCAN": 0.001, "PBEsol": 0.001, "PBEsol on the mesh": 0.001}, "isotropic_a_MHz": {"HSE06": -0.49, "DD-PBE0": -0.49, "r²SCAN": -0.76, "PBEsol": -1.39, "PBEsol on the mesh": -2.2}, "core's_part_of_a_in_HSE06_MHz": 0.03, "axial_b_MHz": {"HSE06": -0.18, "DD-PBE0": -0.18, "r²SCAN": -0.17, "PBEsol": -0.17, "PBEsol on the mesh": -0.16}, "principal_values_in_HSE06_MHz": [-0.85, -0.33, -0.28], "axis_of_b_in_HSE06": "0.95 -0.12 0.29", "quadrupole_coupling_eQVzz/h_MHz": {"HSE06": 7.97, "DD-PBE0": 7.96, "r²SCAN": 7.78, "PBEsol": 7.73, "PBEsol on the mesh": 7.75}, "η_in_HSE06": 0.05}], "agreement_between_methods": {"about": "Each is against HSE06. The overlap is 1 − Σ|s − s′|/Σ(|s| + |s′|) over all atoms, and is 1 where their spins are the same. The counts and the mean are over the shells above that have a principal value of 5 MHz or more in HSE06, and the mean is of the changes' sizes, in the principal value whose axis lies nearest to that of HSE06's largest. DD-PBE0 has nearly HSE06's share of exact exchange in this host, so their agreement is little test.", "DD-PBE0": {"overlap_of_the_atoms'_spins": 1.0, "shells_with_the_same_sign_of_a": "4 of 4", "same_strongest_shell": true, "mean_change_in_the_largest_principal_value_percent": 1}, "r²SCAN": {"overlap_of_the_atoms'_spins": 0.98, "shells_with_the_same_sign_of_a": "4 of 4", "same_strongest_shell": true, "mean_change_in_the_largest_principal_value_percent": 29}, "PBEsol": {"overlap_of_the_atoms'_spins": 0.95, "shells_with_the_same_sign_of_a": "4 of 4", "same_strongest_shell": true, "mean_change_in_the_largest_principal_value_percent": 22}}, "host_crystal": {"space_group": "P4_2/mnm", "primitive_cell_Å": ["0.0000 0.0000 2.8701", "4.4116 0.0000 0.0000", "0.0000 4.4116 0.0000"], "supercell_matrix": [[3, 0, 2], [-3, 2, 0], [-3, 0, 2]], "nearest_image_Å": 12.3}, "run_times": ["a rough start in PBEsol or PBEsol+U, an HSE06 relaxation, and the couplings in HSE06 and then in the three other methods, and in PBEsol on a mesh, in VASP (144 atoms): 18,376 s on 16 vCPUs (AMD EPYC)."]}